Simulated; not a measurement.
{"formula": "GaP", "space_group": "F-43m", "property": "the formation energy and the cohesive energy", "method": {"name": "the RPA on formation and cohesion, starting from the crystal as relaxed in r²SCAN", "program": "VASP 6.6.1", "as_run": ["VASP calculated the energy by the RPA, with exact exchange, on r²SCAN's orbitals, for the structure that r²SCAN relaxed, and moved no atom."], "by_quantity": ["formation energy, cohesive energy: RPA"], "in_general": "Exact exchange plus correlation in the random-phase approximation (RPA), on r²SCAN's orbitals, for the relaxed crystal, its elements and most free atoms, without vibrations. It takes metals and magnets. In our tests it missed 41 measured formation enthalpies by 0.05 eV per atom on average, and r²SCAN by 0.07. Twelve light insulators' cohesive energies were 0.1 to 0.4 eV per atom below the measurements in Goldzak et al. (2022). VASP gives the exchange and correlation energies. In a second check, our DFT code repeats them for the crystal and most elements, but no free atom. Our own scripts combine and extrapolate runs with several cutoffs, k-meshes, boxes and frozen cores.", "caveats": ["The error is judged from the changes with the k-mesh and from tests against a second program. The cohesive energy's error also has an allowance for the free atoms, which is largest, and partly a guess, for an open d shell. Both errors leave out the RPA's own error.", "The RPA's orbitals, r²SCAN's and not PBEsol's, were chosen here partly because they matched measured energies and volumes slightly better, in tests that may have included this crystal."]}, "notes": ["VASP calculated the energy by the RPA, with exact exchange, on r²SCAN's orbitals, for the structure that r²SCAN relaxed, and moved no atom.", "The error is judged from the changes with the k-mesh and from tests against a second program. The cohesive energy's error also has an allowance for the free atoms, which is largest, and partly a guess, for an open d shell. Both errors leave out the RPA's own error. Between two forms of one formula the elements cancel, which usually leaves an error of 0.01 to 0.025 eV per atom. The calculations went as far as 125 k-points for GaP."], "structure": {"cell": {"a": 5.451}, "sites": [["Ga", "4a", 0, 0, 0], ["P", "4c", 0.25, 0.25, 0.25]], "relaxed_in": "r²SCAN", "starting_structure": "a measured one from the Crystallography Open Database"}, "values": {"formation_energy_by_the_RPA_in_eV_per_atom": -0.53, "cohesive_energy_by_the_RPA_in_eV_per_atom": 3.56}, "notes_on_the_results": {"notes": ["Formation energy by the RPA: −0.53 ± 0.03 eV per atom, from α-Ga (space group Cmce) and black P (space group Cmce), whose energies were found beforehand. Solid Ga and P are as r²SCAN+rVV10 relaxed them.", "r²SCAN itself gives a formation energy of −0.526 eV per atom.", "Cohesive energy by the RPA: 3.56 ± 0.06 eV per atom, from free atoms, without zero-point motion. For comparison, it gives 2.72 for α-Ga and 3.34 for black P, in eV per atom.", "r²SCAN itself gives a cohesive energy of 3.64 eV per atom."], "on_the_method": {"uncertainty_of_the_calculation": {"formation energy": "0.03 eV per atom", "cohesive energy": "0.06 eV per atom"}}}, "run_times": {"this_calculation": ["Choice of k-meshes: 1 s on 4 vCPUs (Intel Xeon).", "VASP, r²SCAN ground state, 4 runs (2 atoms): from 6 s (3×3×3 k-mesh) to 15 s (864 k-points) on 16 vCPUs (AMD EPYC), summing to 39 s.", "VASP, RPA@r²SCAN total energy with its ground state (2 atoms, 4×4×4 k-mesh, 540 eV cutoff, all bands, 360 eV response cutoff): 6.3 min on 16 vCPUs (AMD EPYC).", "VASP, EXX@r²SCAN energy with its ground state, 2 runs (2 atoms, 3×3×3 k-mesh): 10 to 17 s each on 16 vCPUs (AMD EPYC).", "VASP, RPA@r²SCAN total energy at reduced cutoffs with its ground state, 2 runs (2 atoms, 400 eV cutoff, bands to 220 eV, 150 eV response cutoff): 36 s (4×4×4 k-mesh) and 60 s (5×5×5 k-mesh) on 16 vCPUs (AMD EPYC).", "Together these used 2.4 vCPU-hours."]}}